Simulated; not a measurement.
{"formula": "BaLaMgNbO6", "space_group": "F-43m", "property": "band gap", "method": {"name": "HSE06, without phonons or spin–orbit coupling, but for the values that name the coupling", "program": "dft"}, "notes": ["Coordinates of k are in the reciprocal axes of the conventional cell."], "values": {"band_gap_eV": 4.77, "gap_type": "direct", "valence_top_at": "Γ", "conduction_bottom_at": "Γ", "least_direct_gap_eV": 4.77, "band_gap_with_spin_orbit_eV": 4.76}, "structure": {"cell": {"a": 8.046}, "sites": [["Ba", "4a", 0, 0, 0], ["La", "4b", 0.5, 0.5, 0.5], ["Mg", "4c", 0.25, 0.25, 0.25], ["Nb", "4d", 0.75, 0.75, 0.75], ["O", "24g", 0.5042, 0.25, 0.25]], "relaxed_in": "r²SCAN", "starting_structure": "a calculated one from the Alexandria database"}, "ground_state": {"method": "r²SCAN", "program": "dft", "energy_above_hull_meV_per_atom": 61, "band_gap_eV": 3.51, "magnetic_order": "none"}, "notes_on_the_results": {"notes": ["The conduction bands are as low at a point near k = (0.5, 0, 0), to within 0.01 eV.", "The gap with spin–orbit coupling is HSE06's, less the 0.01 eV that the coupling takes from the gap in r²SCAN on this structure."], "on_the_method": {"known_error": "In our tests on 35 oxides of early transition metals to which it gave over 4 eV, HSE06's gap was always wider than the measured one, mostly an edge of absorption, by 1.0 eV on average."}}, "run_times": {"this_property": ["HSE06 single point (10 atoms, 4×4×4 k-mesh): 10 s on 16 vCPUs (AMD EPYC).", "r²SCAN+SOC single point with band energies (10 atoms, 4×4×4 k-mesh, with a search for the band edges over many further k-points): 10 s on 16 vCPUs (AMD EPYC).", "Together these used 5.3 vCPU-minutes.", "Of these, the runs added for a study of the band edges with spin–orbit coupling (methods run: r²SCAN+SOC) used 2.7 vCPU-minutes.", "A calculation may also rest on runs that weren't added for it."]}}